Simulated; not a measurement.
{"formula": "La7Bi", "space_group": "Fm-3m", "property": "optical response and colour of a metal", "method": {"name": "r²SCAN", "program": "dft", "known_error": "In our tests on 21 metals, its reflectance near 633 nm missed the measured one by 4 percentage points in the median, but by 19 to 28 in copper, TiN and AuAl₂, and in an earlier test by 38 in VN."}, "notes": ["The spectrum is that of independent particles, without local fields or spin–orbit coupling. The free electrons' damping isn't calculated, but taken as 0.1 eV. The transitions between bands are smeared by 0.1 eV, and their lifetimes, which would smooth peaks and dips, are left out.", "A reflectance is a flat surface's at normal incidence, and the colour is that of its mirror reflection in daylight. They and ε are means over polarisations. The film is free-standing and has that mean ε, and the sunlight is AM1.5G. The sphere is far smaller than the wavelength, and a value for a range is a mean over photon energy.", "r²SCAN misplaces the f levels of La, so the transitions from or to them are unreliable.", "The lowest plasmon is taken as the first energy at which ε₁ rises through zero with an ε₂ under 2, or under 5 if that zero is sharp. The strongest peak of energy loss can lie far higher. Over 8 eV ε₁ often grazes zero, so the plasmon can be many eV wide, and another zero could have counted. Its energy hasn't been tested against measurement."], "structure": {"cell": {"a": 10.3}, "sites": [["La", "4a", 0, 0, 0], ["La", "24d", 0, 0.25, 0.25], ["Bi", "4b", 0.5, 0.5, 0.5]], "relaxed_in": "r²SCAN", "starting_structure": "a calculated one from the Alexandria database"}, "values": {"unscreened_plasma_energy_of_free_electrons_eV": 2.99, "lowest_plasmon_eV": 9.82, "interband_onset_eV": null, "reflectance_percent": {"450 nm": 60, "550 nm": 70, "633 nm": 69, "650 nm": 69}, "permittivity_at_633_nm": {"ε1": -13, "ε2": 18}, "interband_ε2": {"0.5 eV": 171, "0.75 eV": 102, "1 eV": 60, "1.25 eV": 33, "1.5 eV": 25, "2 eV": 18, "3 eV": 9.4, "5 eV": 5.1}, "plasmonic_quality_−ε1/ε2_at_633_nm": 0.7, "colour_CIELAB": {"L*": 87, "a*": -4, "b*": 7, "C*": 8}, "sunlight_absorbed_by_an_opaque_piece_percent": 27, "daylight_through_a_10_nm_film_percent": 24, "absorption_of_a_small_sphere_in_water_um2_per_um3": {"400 to 700 nm": 18, "700 to 1350 nm": 3.1}, "mean_interband_ε2_from_800_to_2500_nm": 71}, "ground_state": {"method": "r²SCAN", "program": "dft", "energy_above_hull_meV_per_atom": 66, "magnetic_order": "none"}, "notes_on_the_results": {"notes": ["With the transitions between bands, the lowest plasmon lies at 9.82 eV, where the mean ε₁ rises through zero and ε₂, with the free electrons' part, is 0.60.", "Up to 8 eV, the mean ε₂ of the transitions between bands has a local peak of 9.6 at 4.1 eV. It is already over 1 at 0.3 eV, the lowest energy that is looked at, so no onset is given. A clear window, in which it stays under 1 just above the plasmon, is looked for only where the plasmon lies under 5 eV.", "Between 0.5 and 5 eV, a small sphere of it in water absorbs with its most prominent peak at 3.80 eV, where its cross-section for each volume is 63 μm² per μm³ and ε is −3.1 + 6.4i. By 5 eV that cross-section has risen further, to 103. The sphere's plasmon needs ε₁ near −3.5 and a small ε₂."]}, "run_times": {"this_property": ["r²SCAN single point with independent-particle optics (8 atoms, 6×6×6 k-mesh, 204 bands, k·p interpolation between the k-points): 64 s on 4 vCPUs (AMD EPYC)."]}}